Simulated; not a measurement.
{"formula": "WSeS", "space_group": "P-3m1", "property": "shifts of the vibrations at Γ with pressure", "method": {"name": "harmonic modes at Γ, from force constants by displacements in r²SCAN+rVV10, in cells with 2% less and more volume, with the shape and atoms relaxed", "program": "Our DFT code, with our own scripts for the modes and their slopes", "known_error": "In our tests on 14 insulators without moments, half of 62 measured slopes, all under 10 cm⁻¹ per GPa, were met within 0.4, and nine in ten within 1.1."}, "notes": ["A Grüneisen parameter is −d ln ν/d ln V, and a slope is that times the frequency over the bulk modulus, both at zero pressure and 0 K.", "Under 50 cm⁻¹ neither a Grüneisen parameter nor a slope counts as a value, since a small error in the forces can change them much.", "In our tests, two codes' Grüneisen parameters differed by up to 0.15 for lines above 170 cm⁻¹, and mostly by up to 0.4 for those from 90 to 150, and none under 90 was compared. For a line near 90 cm⁻¹ that pressure softens fast, they were −5.9 and −4.4.", "Polar modes are taken at their transverse frequencies.", "The values leave out spin–orbit coupling."], "caution": "The crystal's structure or ground state is in some doubt; see the notes after the results.", "values": {"highest_mode_slope_cm-1_per_GPa": 4.0, "highest_mode_gruneisen_parameter": 0.38, "least_gruneisen_parameter_of_modes_from_50_cm-1": 0.16, "modes": [{"frequency_cm-1": 23, "symmetry": "Eg", "allowed_in": "Raman", "gruneisen_parameter": null, "slope_cm-1_per_GPa": null, "kinetic_energy_and_motion": "W 63%, Se 27%"}, {"frequency_cm-1": 40, "symmetry": "A1g", "allowed_in": "Raman", "gruneisen_parameter": null, "slope_cm-1_per_GPa": null, "kinetic_energy_and_motion": "W 63%, Se 26%"}, {"frequency_cm-1": 204, "symmetry": "Eu", "allowed_in": "infrared", "gruneisen_parameter": 0.18, "slope_cm-1_per_GPa": 0.9, "kinetic_energy_and_motion": "Se 71%, W 16%; stretches W–Se"}, {"frequency_cm-1": 205, "symmetry": "Eg", "allowed_in": "Raman", "gruneisen_parameter": 0.26, "slope_cm-1_per_GPa": 1.3, "kinetic_energy_and_motion": "Se 71%, W 16%; stretches W–Se"}, {"frequency_cm-1": 283, "symmetry": "A2u", "allowed_in": "infrared", "gruneisen_parameter": 0.16, "slope_cm-1_per_GPa": 1.1, "kinetic_energy_and_motion": "Se 73%, W 21%; stretches W–Se"}, {"frequency_cm-1": 286, "symmetry": "A1g", "allowed_in": "Raman", "gruneisen_parameter": 0.34, "slope_cm-1_per_GPa": 2.4, "kinetic_energy_and_motion": "Se 74%, W 21%; stretches W–Se"}, {"frequency_cm-1": 331, "symmetry": "Eu", "allowed_in": "infrared", "gruneisen_parameter": 0.22, "slope_cm-1_per_GPa": 1.8, "kinetic_energy_and_motion": "S 76%, W 22%; stretches W–S"}, {"frequency_cm-1": 331, "symmetry": "Eg", "allowed_in": "Raman", "gruneisen_parameter": 0.25, "slope_cm-1_per_GPa": 2.0, "kinetic_energy_and_motion": "S 77%, W 21%; stretches W–S"}, {"frequency_cm-1": 420, "symmetry": "A2u", "allowed_in": "infrared", "gruneisen_parameter": 0.19, "slope_cm-1_per_GPa": 1.9, "kinetic_energy_and_motion": "S 83%, W 16%; stretches W–S"}, {"frequency_cm-1": 425, "symmetry": "A1g", "allowed_in": "Raman", "gruneisen_parameter": 0.38, "slope_cm-1_per_GPa": 4.0, "kinetic_energy_and_motion": "S 84%, W 16%; stretches W–S"}], "bulk_modulus_GPa": 41, "percent_change_of_axes_for_1_percent_of_volume": {"a": 0.11, "c": 0.78}}, "structure": {"cell": {"a": 3.234, "c": 12.83}, "sites": [["W", "2d", "1/3", "2/3", 0.2402], ["Se", "2d", "1/3", "2/3", 0.6274], ["S", "2d", "1/3", "2/3", 0.879]], "relaxed_in": "r²SCAN+rVV10", "starting_structure": "a calculated one from the Materials Project"}, "ground_state": {"method": "r²SCAN+rVV10", "program": "our DFT code", "energy_above_hull_meV_per_atom": 11, "magnetic_order": "none"}, "notes_on_the_results": {"notes": ["A separate calculation of its harmonic spectrum, by frozen waves, found no imaginary mode at its own wavevectors.", "The remaining notes are on the crystal's structure and ground state.", "Only estimates put some other structures of this formula higher, so one may still be lower. They rest on stored DFT results in VASP's r²SCAN+rVV10, shifted by a fit to the scale of our DFT code's r²SCAN+rVV10. Only the shift depends on structures that a learned potential relaxed.", "At its size, the gap in r²SCAN+rVV10 is typically 20 to 40% too narrow, by our tests, and can be under half the real one."]}, "run_times": {"this_property": ["Our DFT code, r²SCAN+rVV10 relaxation in a fixed cell, 5 runs (6 atoms, 432 k-points): from 6 s (1 step) to 10 s (4 steps) on 16 vCPUs (AMD EPYC), summing to 38 s.", "Our DFT code, r²SCAN+rVV10 finite-difference Γ-point phonons with their ground state, 3 runs (6 atoms, 225 k-points): 19 to 24 s each on 16 vCPUs (AMD EPYC), summing to 66 s.", "Together these used 28 vCPU-minutes."]}}